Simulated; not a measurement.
{"series": "added HX (6.0 per nm², or 3 for each (1×1) cell of the unreconstructed face), on a rearranged form of bare β-Si₃N₄(0001)", "what_changes": "the halogen X", "about": "These values are gathered from the members' own records, and the series may have further members that aren't given here. A pair of members is compared in the methods that have both. The methods disagree on it if two put it in opposite orders, each by more than any stated margin, and it's otherwise too close to tell if one is within that margin. Signs are counted likewise. A percentage is null where the mean size is within the margin. Agreement between methods doesn't show that they're right.", "quantities": [{"quantity": "the mean energy of HX(g) → HX(surface, split or whole), in eV", "methods_and_checks": ["r²SCAN+rVV10, on the lowest structures that a search on learned potentials and DFT's relaxations found. A mean or a change counts from the starting surface. RPBE, rev-vdW-DF2 and HSE06 are single points on the r²SCAN+rVV10 structures and lattice, and of those only rev-vdW-DF2 has dispersion. The cell keeps the untreated lattice, so a modified layer can be strained. Energies have no zero-point, thermal or spin–orbit terms, and none is a barrier. These values haven't been checked against measurements. The starting surface is a rearranged form, which a search with nothing added found below the surface as it was first made."], "agreement": {"margin": 0.03, "all methods": {"on_each_pair's_order": {"agree": 3, "disagree": 0}}, "RPBE against r²SCAN+rVV10": {"on_each_pair's_order": {"agree": 3, "disagree": 0}, "mean_difference": 0.897, "mean_absolute_difference_as_percent_of_the_mean_size": 23.9}, "rev-vdW-DF2 against r²SCAN+rVV10": {"on_each_pair's_order": {"agree": 3, "disagree": 0}, "mean_difference": 0.337, "mean_absolute_difference_as_percent_of_the_mean_size": 9.0}, "HSE06 against r²SCAN+rVV10": {"on_each_pair's_order": {"agree": 3, "disagree": 0}, "mean_difference": 0.293, "mean_absolute_difference_as_percent_of_the_mean_size": 7.8}}}, {"quantity": "the rise of the vacuum level over the slab's inside, in eV", "methods_and_checks": ["r²SCAN+rVV10, on the lowest structures that a search on learned potentials and DFT's relaxations found. A mean or a change counts from the starting surface. RPBE, rev-vdW-DF2 and HSE06 are single points on the r²SCAN+rVV10 structures and lattice, and of those only rev-vdW-DF2 has dispersion. The cell keeps the untreated lattice, so a modified layer can be strained. Energies have no zero-point, thermal or spin–orbit terms, and none is a barrier. These values haven't been checked against measurements. The starting surface is a rearranged form, which a search with nothing added found below the surface as it was first made. A rebuilt layer's shift of levels depends on the structure that its search ended in, which all the methods share. In 76 such layers a second search moved it by a mean 22% (0.24 eV) in r²SCAN+rVV10, and by up to 2 eV, with a change of sign. It moved 78 plain overlayers' shifts by a mean 4%, and seven of those by 0.05 to 0.5 eV."], "agreement": {"margin": 0.03, "all methods": {"on_each_pair's_order": {"agree": 2, "disagree": 0, "too_close_to_tell": 1}}, "RPBE against r²SCAN+rVV10": {"on_each_pair's_order": {"agree": 2, "disagree": 0, "too_close_to_tell": 1}, "mean_difference": 0.0167, "mean_absolute_difference_as_percent_of_the_mean_size": 9.3}, "rev-vdW-DF2 against r²SCAN+rVV10": {"on_each_pair's_order": {"agree": 2, "disagree": 0, "too_close_to_tell": 1}, "mean_difference": -0.0533, "mean_absolute_difference_as_percent_of_the_mean_size": 29.6}, "HSE06 against r²SCAN+rVV10": {"on_each_pair's_order": {"agree": 2, "disagree": 0, "too_close_to_tell": 1}, "mean_difference": 0.0267, "mean_absolute_difference_as_percent_of_the_mean_size": 14.8}}}, {"quantity": "the energy to take off SiX₄(g), in eV"}, {"quantity": "the energy to take off NH₃(g), in eV", "methods_and_checks": ["r²SCAN+rVV10. Each value is one local removal from the lowest structure that a search found, with ligands from within 5 Å. What stays behind was only relaxed, so a value is an upper bound, and can jump by several eV between members with the atom that was within reach and how well its hole heals. All the methods share those structures, so their agreement doesn't make such a jump a trend in etching. None has been checked against a measurement. RPBE, rev-vdW-DF2 and HSE06 are single points on the r²SCAN+rVV10 structures and lattice, and of those only rev-vdW-DF2 has dispersion. The cell keeps the untreated lattice, so a modified layer can be strained. Energies have no zero-point, thermal or spin–orbit terms, and none is a barrier."], "agreement": {"margin": 0.03, "all methods": {"on_each_pair's_order": {"agree": 3, "disagree": 0}}, "RPBE against r²SCAN+rVV10": {"on_each_pair's_order": {"agree": 3, "disagree": 0}, "mean_difference": -1.66, "mean_absolute_difference_as_percent_of_the_mean_size": 29.7}, "rev-vdW-DF2 against r²SCAN+rVV10": {"on_each_pair's_order": {"agree": 3, "disagree": 0}, "mean_difference": -0.753, "mean_absolute_difference_as_percent_of_the_mean_size": 13.5}, "HSE06 against r²SCAN+rVV10": {"on_each_pair's_order": {"agree": 3, "disagree": 0}, "mean_difference": -0.31, "mean_absolute_difference_as_percent_of_the_mean_size": 5.5}}}]}